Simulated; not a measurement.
{"formula": "Mn5Fe5Ga2", "space_group": "C2/m", "property": "Bader charges", "method": {"name": "r²SCAN, with Bader's analysis of the density", "program": "our DFT code", "known_error": "In our tests on over 100 crystals, our DFT code's and VASP's mean charges of an element differed by 0.01 e in the median, and by about 0.3 e at most, in perchlorates, where our DFT code's match a calculation with all the electrons."}, "notes": ["A Bader charge is not an oxidation state: in a salt it's usually smaller, and in an alloy it also counts how the atoms share the space.", "Our own script averages the atoms' charges, and gives any maximum of the density on a bond between two like atoms of a non-metal or metalloid to those atoms.", "Electrons between the atoms, as in an electride, count as an atom's unless the density has a maximum there.", "The remaining notes are on the crystal's structure and ground state.", "r²SCAN puts the magnetic metals Cr, Fe and Co too low in energy beside many of their compounds, so one that has been made can seem unstable, most of all where that element is among its competing phases.", "r²SCAN can give a metal moments that are too large, or that the real one lacks, and can choose the wrong order.", "r²SCAN's large moments on Mn made several metals' volumes over 5% too large in our tests."], "values": {"mean_charges_e": {"Mn": 0.26, "Fe": -0.15, "Ga": -0.26}, "mean_basin_volumes_Å3": {"Mn": 12.3, "Fe": 13.3, "Ga": 14.3}}, "structure": {"cell": {"a": 11.277, "b": 3.847, "c": 8.133, "beta": 117.47}, "sites": [["Mn", "2a", 0, 0, 0], ["Mn", "4i", 0.081, 0, 0.7492], ["Mn", "4i", 0.2475, 0, 0.2526], ["Fe", "2d", 0, 0.5, 0.5], ["Fe", "4i", 0.3313, 0, 1.0032], ["Fe", "4i", 0.4171, 0, 0.7435], ["Ga", "4i", 0.1603, 0, 0.502]], "relaxed_in": "r²SCAN", "starting_structure": "a calculated one from the Alexandria database"}, "ground_state": {"method": "r²SCAN", "program": "our DFT code", "energy_above_hull_meV_per_atom": 103, "magnetic_order": "ferrimagnetic"}, "run_times": {"this_property": ["Our DFT code, r²SCAN single point with Bader charges (12 atoms, 648 k-points, spin-polarised): 68 s on 16 vCPUs (AMD EPYC)."]}}